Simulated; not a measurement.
{"formula": "LaMgIr4", "space_group": "F-43m", "property": "Bader charges", "method": {"name": "r²SCAN, with Bader's analysis of the density", "program": "our DFT code", "known_error": "In our tests on over 100 crystals, our DFT code's and VASP's mean charges of an element differed by 0.01 e in the median, and by about 0.3 e at most, in perchlorates, where our DFT code's match a calculation with all the electrons."}, "notes": ["A Bader charge is not an oxidation state: in a salt it's usually smaller, and in an alloy it also counts how the atoms share the space.", "Our own script averages the atoms' charges, and gives any maximum of the density on a bond between two like atoms of a non-metal or metalloid to those atoms.", "Electrons between the atoms, as in an electride, count as an atom's unless the density has a maximum there.", "The values leave out spin–orbit coupling."], "structure": {"cell": {"a": 7.545}, "sites": [["La", "4a", 0, 0, 0], ["Mg", "4c", 0.25, 0.25, 0.25], ["Ir", "16e", 0.6244, 0.6244, 0.6244]], "relaxed_in": "r²SCAN", "starting_structure": "a calculated one from the Alexandria database"}, "values": {"mean_charges_e": {"La": 1.51, "Mg": 1.64, "Ir": -0.79}, "mean_basin_volumes_Å3": {"La": 18.6, "Mg": 6.2, "Ir": 20.6}}, "ground_state": {"method": "r²SCAN", "program": "our DFT code", "energy_above_hull_meV_per_atom": 73, "magnetic_order": "none"}, "run_times": {"this_property": ["Our DFT code, r²SCAN single point with Bader charges (6 atoms, 9×9×9 k-mesh): 14 s on 4 vCPUs (AMD EPYC)."]}}